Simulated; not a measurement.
{"formula": "La6Ge3TeS2", "space_group": "C2/m", "property": "plasma frequency and Fermi velocity", "method": {"name": "r²SCAN+rVV10", "program": "The DFT code and BoltzTraP2 26.3.1", "known_error": "In our tests on 28 metals, its plasma frequencies missed the measured ones by 13% in the median and were mostly too high, most of all in the magnets Fe and FeSn, at 1.7 and 2.6 times the measured."}, "notes": ["BoltzTraP2 interpolated the bands from 4057 irreducible k-points. The sums over the Fermi surface are at 300 K, without spin–orbit coupling. The plasma frequency is Drude's, unscreened. All electrons are taken to have one mean free path λ, which isn't calculated. Correlations that make electrons heavier are left out."], "caution": "Some of these results are doubtful; see the notes after them.", "structure": {"cell": {"a": 19.066, "b": 4.377, "c": 8.774, "beta": 103.06}, "sites": [["La", "4i", 0.1666, 0, 0.0844], ["La", "4i", 0.1735, 0, 0.5858], ["La", "4i", 0.4988, 0, 0.2329], ["Ge", "2a", 0, 0, 0], ["Ge", "4i", 0.3351, 0, 0.6693], ["Te", "2c", 0, 0, 0.5], ["S", "4i", 0.3315, 0, 0.1641]], "relaxed_in": "r²SCAN+rVV10", "starting_structure": "a calculated one from the Alexandria database"}, "values": {"plasma_frequency_eV": 1.16, "rms_fermi_velocity_1e5_m_per_s": 3.11, "resistivity_times_mean_free_path_1e-16_ohm_m2": 126, "lowest_plasma_frequency_eV": 0.98, "highest_plasma_frequency_eV": 1.31, "resistivity_times_mean_free_path_along_best_axis_1e-16_ohm_m2": 104, "resistivity_times_mean_free_path_along_worst_axis_1e-16_ohm_m2": 174}, "ground_state": {"method": "r²SCAN+rVV10", "program": "dft", "energy_above_hull_meV_per_atom": 49, "magnetic_order": "none"}, "notes_on_the_results": {"notes": ["The plasma frequency is 1.31 eV at 15° from [101], 1.18 along b and 0.98 at 27° from [10−1], with a root mean square of 1.16. On their own k-mesh, these sums have 0.16 states per eV and atom at the Fermi level.", "The resistivity times λ is 104 × 10⁻¹⁶ Ω m² at 18° from [101], 118 along b and 174 at 23° from [10−1], with a harmonic mean of 126.", "In this method it has few carriers, whose number rests on a slight overlap of the bands, so these figures are only rough.", "The remaining notes are on the crystal's structure and ground state.", "The ground state's bands, in r²SCAN+rVV10, touch or overlap only slightly, and that functional can close a real gap."]}, "run_times": {"this_property": ["r²SCAN+rVV10 single point with band energies, 11 runs (12 atoms, 144 k-points): from 17 s (bands at 69 k-points) to 69 s (bands at 1,171 k-points) on 16 vCPUs, summing to 7.6 min.", "BoltzTraP2, band interpolation and Boltzmann transport, 4 runs (12 atoms, 8 bands): from 3 s (69 irreducible k-points) to 10 s (1,171 irreducible k-points) on 4 vCPUs (AMD EPYC), summing to 20 s.", "BoltzTraP2, band interpolation and Boltzmann transport (12 atoms, 8 bands, 4,057 irreducible k-points): 36 s on 32 vCPUs (AMD EPYC).", "Together these used 2.4 vCPU-hours."]}}